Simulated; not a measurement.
{"formula": "Ba2NH", "space_group": "R-3m", "property": "point defect", "of": {"defect": "Ho on Ba's site"}, "method": {"name": "r²SCAN supercell at one k-point, searched from several starting structures in PBEsol, relaxed in VASP, given its energies by single points in our DFT code, corrected for its size, and set against HSE06's band edges, with the 4f electrons of Ho held in the core, as many as Ho³⁺ has", "program": "VASP 6.6.1 for the supercells' structures, with our DFT code for their energies, our DFT code for the band edges and the permittivity, and pydefect 0.10.1 for the correction", "known_error": "This sort of defect wasn't checked systematically, but donors' levels deeper than 0.1 eV were 0.4 eV from measured ones on average, and anion vacancies' 0.6 eV; any level at which the 4f shell of Ho gains or loses an electron is missing, and so is any charge that needs one; formation energies were 0.5 eV off for Schottky and Frenkel pairs, nearly all in halides, and a like calculation of neutral oxygen vacancies was 0.8 eV off. All those tests but the oxygen vacancies' had VASP's energies for the supercells, and not our DFT code's. The cells weren't relaxed again in our DFT code, which would usually change the energies only slightly."}, "notes": ["Charges from +1 to −1 were calculated, in a supercell of 48 atoms whose images lie 10.8 Å apart. There, at one mean-value k-point, away from Γ, VASP relaxed ten defect structures with PBEsol, and then, with r²SCAN, the best at each charge that the defect held. A relaxation stops, often at its first step in the second functional, once it is predicted to gain under 4 meV more in the first or 8 meV in the second, and that gain is counted. One that runs out of steps may have up to 50 meV left. The size correction (after Kumagai and Oba) uses a static permittivity of 15 to 105 by axis.", "Only the nearest neighbours are listed, so longer bonds may be left out.", "The remaining notes are on the crystal's structure and ground state.", "A real form can lie above another if it is made at high pressure or temperature. DFT can also misrank two forms, as r²SCAN puts rutile above anatase, and hcp Co above bcc.", "The gap in r²SCAN is typically 20 to 30% too narrow, by our tests."], "caution": "Some of these results are doubtful; see the notes after them.", "structure": {"cell": {"a": 4.008, "c": 20.714}, "sites": [["Ba", "6c", 0, 0, 0.2609], ["N", "3a", 0, 0, 0], ["H", "3b", 0, 0, 0.5]], "relaxed_in": "r²SCAN", "starting_structure": "a measured one from the Crystallography Open Database"}, "values": {"host_band_gap_eV": 1.98, "stable_charges": [1, 0], "further_charges_may_be_stable": true, "transition_levels": [{"charges": "+1/0", "above_valence_band_eV": 1.98, "below_conduction_band_eV": 0.0, "kind": "shallow donor"}], "formation_energy_with_fermi_level_at_valence_band_top_eV": {"+1": -0.55, "0": 1.43}, "formation_energy_with_fermi_level_in_mid_gap_eV": 0.44, "growth_for_these_energies": {"favours_the_defect": "most", "chemical_potentials_from_elements_at_0_K_eV": {"Ho": -2.54, "Ba": -0.11}, "in_equilibrium_with": ["solid BaH₂ from the Materials Project", "solid Ba₂N from the Materials Project", "solid HoN from the Materials Project"]}}, "ground_state": {"method": "r²SCAN", "program": "our DFT code", "energy_above_hull_meV_per_atom": 13, "magnetic_order": "none"}, "notes_on_the_results": {"notes": ["Aligned by the mean electrostatic potential, HSE06's valence-band top lies 0.47 eV below r²SCAN's, and its conduction-band bottom 0.20 eV above r²SCAN's, whose gap is 1.31 eV with the supercell's settings. Unless it is said below, a deep level stays put while those edges move, so its depth changes by that edge's shift.", "The formation energies and levels are from single points in our DFT code with r²SCAN, at the same k-point, on the structures that VASP relaxed: the perfect cell's and the defect's at a charge of +1. The elements' energies are our DFT code's too, as the chemical potentials are. The structures, the spins, the orbitals that decide which states count and the band masses are VASP's. So are r²SCAN's own gap and band edges above. Our DFT code holds the 4f electrons of Ho in the core too, with an f projector that was set by agreement with VASP.", "The level (+1/0) is shallow: no deeper state of its electron was found by a search that began in PBEsol, and a hydrogen-like model with a calculated band mass of 0.86 free-electron masses binds it by under 0.01 eV.", "At a charge of +1, it has 3 N at 2.26 Å and 3 H at 2.79 to 2.84 Å, where Ba had 3 N at 2.76 Å and 3 H at 3.03 Å, and lies 0.3 Å off the site.", "The 4f electrons of Ho are held in the core, so any band edge, level or trapping that they would bring is left out. At a charge of −1 the extra electrons spread widely from each of the search's usual starting structures that settled in PBEsol, whose conduction band lies too low. So four distorted starting structures were relaxed again at a k-point where that band lies 0.23 eV higher. None gave a settled structure with those electrons localised in the gap. A DX centre isn't ruled out.", "H₂ and N₂ are taken as no richer than at 1000 K and 1 bar, and all else is at 0 K. With the Fermi level less than 0.55 eV above the valence-band top its energy is below zero, so it would form until it had pushed the Fermi level back.", "The remaining notes are on the crystal's structure and ground state.", "The crystal lies 13 meV per atom above another structure of this formula, one from OQMD in space group P-3m1."]}, "run_times": {"this_property": ["Our DFT code, r²SCAN single point, 2 runs (4 atoms): 6 s (108 k-points) and 7 s (400 k-points) on 4 vCPUs (AMD EPYC).", "Our DFT code, HSE06 single point with band energies (4 atoms, 196 k-points, bands at 5 k-points): 43 s on 16 vCPUs (AMD EPYC).", "Our DFT code, r²SCAN single point with band energies (4 atoms, 196 k-points, bands at 4 k-points): 6 s on 4 vCPUs (AMD EPYC).", "Our DFT code, r²SCAN DFPT Γ-point phonons, permittivity and Born charges with their ground state (4 atoms, 196 k-points, further k-points of its own for the field's response): 27 s on 4 vCPUs (AMD EPYC).", "Our DFT code, r²SCAN DFPT Γ-point phonons with their ground state (4 atoms, 784 k-points): 12 s on 16 vCPUs (AMD EPYC).", "pydefect, finite-size charge corrections, 9 runs: 2 to 3 s each on 4 vCPUs (AMD EPYC), summing to 19 s.", "Our DFT code, r²SCAN single point (48 atoms, 1 k-point, charged cell): 24 s on 16 vCPUs (Intel Xeon).", "Our DFT code, r²SCAN single point (48 atoms, 1 k-point): 18 s on 4 vCPUs (Intel Xeon).", "Its runs, timed or not, include those on the perfect crystal, and any on an element, but not those behind its hull of competing phases."]}}